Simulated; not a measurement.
{"formula": "AlBr3", "space_group": "P2_1/c", "property": "relaxed structure and ground state", "method": {"name": "LAK", "program": "VASP 6.6.1", "in_general": "The crystal is relaxed with density functional theory in VASP, a plane-wave PAW code, using LAK, a meta-GGA functional, with spin. DFT starts from a learned potential's guess (PET-MAD or PET-OMat) where that lies near the starting structure, and from the starting structure too where the guess goes far. A few collinear magnetic orders are tried wherever a moment survives, and the relaxation keeps the starting symmetry unless such an order lowers it. All this is at 0 K, for perfectly ordered crystals, without zero-point energy, spin–orbit coupling, a Hubbard U or long-range dispersion forces. VASP gives the energies, forces and stresses, and our own optimiser moves the atoms and the cell, with the stress corrected for the finite cutoff."}, "structure": {"cell": {"a": 7.56, "b": 6.922, "c": 10.144, "beta": 97.01}, "sites": [["Al", "4e", 0.1987, 0.0949, 0.0516], ["Br", "4e", 0.0789, 0.5708, 0.3495], ["Br", "4e", 0.2515, 0.0939, 0.5081], ["Br", "4e", 0.4063, 0.5876, 0.6708]], "relaxed_in": "LAK", "starting_structure": "a measured one from the Crystallography Open Database", "before_relaxation": {"space_group": "P2_1/c", "cell": {"a": 7.525, "b": 7.095, "c": 10.301, "beta": 96.45}, "sites": [["Al", "4e", 0.1975, 0.0918, 0.0508], ["Br", "4e", 0.0815, 0.5686, 0.3537], ["Br", "4e", 0.2499, 0.1075, 0.5096], ["Br", "4e", 0.4007, 0.5847, 0.6676]]}}, "values": {"volume_Å3_per_atom": 32.93, "density_g_per_cm3": 3.36, "formation_energy_eV_per_atom": -1.209, "band_gap_eV": 4.79, "least_direct_gap_eV": 4.79, "magnetic_order": "none"}, "measured": ["Measured at 293 K: a = 7.525 Å, b = 7.095 Å, c = 10.301 Å and β = 96.45° (Acta Chemica Scandinavica, 1997; COD 1557154). The relaxed volume is 3.6% smaller. In the measured cell, the relaxed fractional coordinates put every atom within 0.10 Å of its measured place."], "notes_on_the_results": {"notes": ["Relaxed AlBr₃: space group P2_1/c, 16 atoms in the primitive cell, 32.93 Å³ per atom, 3.36 g/cm³", "Neighbours: Al has 4 Br at 2.24 to 2.44 Å [AlBr₄ tetrahedron, angles 94 to 121°]. Br1 has 2 Al at 2.43 and 2.44 Å (86° apart). Br2 has 1 Al at 2.24 Å. Br3 has 1 Al at 2.25 Å. The shortest Al–Al distance is 3.33 Å.", "The strongest bonds, judged by their lengths, form separate Al₂Br₆ groups, and the shortest contact between those is Br–Br at 3.90 Å.", "Formation energy: −1.209 eV per atom, from fcc Al (space group Fm-3m) and solid Br₂ (space group Cmce).", "Magnetism: no moments survive from a start with parallel spins.", "Band gap (LAK): 4.79 eV, direct, at Γ."]}, "run_times": {"this_calculation": ["VASP, LAK single point (16 atoms, 12 k-points, spin-polarised, light settings): 3.6 min on 4 vCPUs (AMD EPYC).", "The learned potential PET-OMat, finite-difference Hessian to precondition DFT's relaxation, 2 runs (16 atoms): 8 to 9 s each on 4 vCPUs (Intel Xeon).", "VASP, LAK relaxation, 2 runs (16 atoms): 4.9 min (48 k-points, 3 steps) and 5.3 min (12 k-points, 6 steps) on 16 vCPUs (AMD EPYC).", "VASP, LAK single point with band energies (16 atoms, 18 k-points, bands at 58 k-points): 6.2 min on 16 vCPUs (AMD EPYC).", "Together these used 4.6 vCPU-hours."]}}